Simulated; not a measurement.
{"formula": "PbZnSiO4", "space_group": "Pna2_1", "property": "band gap", "method": {"name": "HSE06, without phonons or spin–orbit coupling, but for the values that name the coupling", "program": "dft", "known_error": "In our tests on 56 compounds of Tl, Pb or Bi, HSE06 without spin–orbit coupling missed the measured gap by 0.5 eV on average, and was usually too wide."}, "notes": ["The change that spin–orbit coupling makes to the gap is from HSE06 made self-consistent with it.", "HSE06's band edges weren't searched for again with the coupling, so its gap with that may really be narrower.", "In our tests on 16 gaps under 4 eV, HSE06 with the coupling was 0.2 eV narrower than measured on average, and it can be 1 eV narrower in an ionic crystal.", "Coordinates of k are in the reciprocal axes of the conventional cell."], "caution": "The crystal's structure or ground state is in some doubt; see the notes after the results.", "structure": {"cell": {"a": 8.253, "b": 18.969, "c": 5.058}, "sites": [["Pb", "4a", 0.0361, 0.2307, 0], ["Pb", "4a", 0.1492, 0.4415, 0.0267], ["Zn", "4a", 0.0003, 0.0574, 0.4716], ["Zn", "4a", 0.1796, 0.6561, 0.9696], ["Si", "4a", 0.1986, 0.3226, 0.4735], ["Si", "4a", 0.2306, 0.0729, 0.9623], ["O", "4a", 0.036, 0.3544, 0.3223], ["O", "4a", 0.0698, 0.0351, 0.8331], ["O", "4a", 0.1107, 0.5254, 0.3993], ["O", "4a", 0.1507, 0.8714, 0.8886], ["O", "4a", 0.1696, 0.3191, 0.7894], ["O", "4a", 0.2016, 0.0804, 0.2812], ["O", "4a", 0.2196, 0.2433, 0.3455], ["O", "4a", 0.2486, 0.1519, 0.8353]], "relaxed_in": "r²SCAN", "starting_structure": "a measured one from the Crystallography Open Database"}, "values": {"band_gap_eV": 4.28, "gap_type": "indirect", "valence_top_at": "zone-boundary point k = (0.5, 0, 0)", "conduction_bottom_at": "zone-boundary point k = (0, 0.5, 0.5)", "least_direct_gap_eV": 4.64, "least_direct_gap_at": "zone-boundary point k = (0, 0.5, 0.5)", "band_gap_with_spin_orbit_eV": 4.06, "least_direct_gap_with_spin_orbit_eV": 4.42}, "ground_state": {"method": "r²SCAN", "program": "dft", "energy_above_hull_meV_per_atom": 0, "band_gap_eV": 3.5, "band_gap_with_spin_orbit_eV": 3.3, "magnetic_order": "none"}, "notes_on_the_results": {"notes": ["The remaining notes are on the crystal's structure and ground state.", "The ground state's band edges weren't searched for again with spin–orbit coupling, so its gap with that may be too wide."]}, "run_times": {"this_property": ["HSE06 single point with band energies, 2 runs (56 atoms): 33 s (6 k-points, bands at 3 k-points) and 38 s (8 k-points, bands at 4 k-points) on 32 vCPUs (AMD EPYC).", "HSE06+SOC single point with band energies (56 atoms, 6 k-points, bands at 3 k-points): 7.0 min on 32 vCPUs (AMD EPYC).", "Together these used 4.4 vCPU-hours."]}}